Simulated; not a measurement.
{"formula": "Ti2GaN", "space_group": "P6_3/mmc", "property": "the elastic constants, and the bulk, shear and Young's moduli", "method": {"name": "small strains, starting from the crystal as relaxed in rVV10", "program": "VASP 6.6.1", "run_in": "rVV10", "as_run": ["VASP strained the relaxed crystal, in rVV10."], "in_general": "The cell is strained slightly along each independent direction, its atoms are relaxed, and the elastic constants are read from the stresses, in the ground state's own method and magnetic order. The moduli are Hill's means for a dense polycrystal at 0 K. They say how a perfect crystal gives at first, and nothing of when it yields or breaks. Our DFT code, VASP or ABINIT gives the forces and stresses, and our own scripts fit the constants to them. Outside our DFT code they also relax the atoms, and they correct VASP's stress for its cutoff."}, "notes": ["VASP strained the relaxed crystal, in rVV10."], "values": {"bulk_modulus_in_GPa": 155, "shear_modulus_in_GPa": 107, "Young's_modulus_in_GPa": 261}, "structure": {"cell": {"a": 3.028, "c": 13.376}, "sites": [["Ti", "4f", "1/3", "2/3", 0.587], ["Ga", "2c", "1/3", "2/3", 0.25], ["N", "2a", 0, 0, 0]], "relaxed_in": "rVV10", "starting_structure": "a calculated one from the Materials Project"}, "notes_on_the_results": {"notes": ["Elastic constants in GPa (atoms relaxed under strains of about 2%, x along a and y in the plane of a and b): C₁₁ = 292, C₁₂ = 75.3, C₁₃ = 97.2, C₃₃ = 273, C₄₄ = 117.", "A polycrystal, by Hill's mean: bulk modulus 155 GPa, shear modulus 107 GPa, Young's modulus 261 GPa, Poisson's ratio 0.22."]}, "run_times": {"this_calculation": ["The learned potential PET-OMat, finite-difference Hessian to precondition DFT's relaxation, 4 runs (8 atoms): 10 to 14 s each on 4 vCPUs (Intel Xeon), summing to 45 s.", "VASP, rVV10 relaxation in a fixed cell for the elastic constants, 4 runs (8 atoms, 2,420 k-points, 3 steps): 6.4 to 37 min each on 16 vCPUs (AMD EPYC), summing to 80 min.", "Together these used 22 vCPU-hours."]}}